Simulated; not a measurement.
{"formula": "La4AgGa", "space_group": "P4/mcc", "property": "electric field gradients and quadrupole couplings", "method": {"name": "r²SCAN", "program": "dft", "known_error": "In our tests on 74 crystals, 83 quadrupole couplings of various elements lay typically 10% from the measured ones, and within 25% four times in five, though small ones can be far off."}, "notes": ["The gradients are for atoms at rest. Vzz is the tensor's principal value of largest size. A coupling is the size of eQVzz/h, for the isotope's tabulated quadrupole moment Q (Stone, IAEA, INDC(NDS)-0833, 2021)."], "caution": "Some of these results are doubtful; see the notes after them.", "values": {"sites": {"La": {"Vzz_1e21_V_per_m2": -19.3, "asymmetry": 0.38, "isotope": "139La", "quadrupole_coupling_size_MHz": 96.3, "highest_NQR_line_MHz": 20.3}, "Ag": {"Vzz_1e21_V_per_m2": -6.43, "asymmetry": 0.0}, "Ga": {"Vzz_1e21_V_per_m2": 7.47, "asymmetry": 0.0, "Vzz_axis": "along c (towards a neighbouring Ga)", "isotope": "69Ga", "quadrupole_coupling_size_MHz": 30.9, "highest_NQR_line_MHz": 15.4}}}, "structure": {"cell": {"a": 8.035, "c": 5.567}, "sites": [["La", "8m", 0.1637, 0.3477, 0], ["Ag", "2a", 0, 0, 0.25], ["Ga", "2c", 0.5, 0.5, 0.25]], "relaxed_in": "r²SCAN", "starting_structure": "a calculated one from the Alexandria database"}, "ground_state": {"method": "r²SCAN", "program": "dft", "energy_above_hull_meV_per_atom": 68, "magnetic_order": "none"}, "notes_on_the_results": {"notes": ["By Löwdin's projections, Ga's p orbital along the axis of Vzz holds 0.65 electrons, and the two across it 0.79 each on average. These counts move charge from anions to cations, so they compare only between sites with like neighbours, and to about 0.03 electron. In our tests an imbalance of under 0.2 electron followed the gradient poorly.", "At La and Ag, a coarser mesh of k-points may change the gradient by up to a quarter, or by 0.04 × 10²¹ V/m² where it is small.", "The remaining notes are on the crystal's structure and ground state.", "Started from a learned potential's guess instead, DFT relaxes the crystal into another form, with space group P4/mcc and 32.06 Å³ per atom, which is 18 meV per atom lower, and which the energy above the hull doesn't count."]}, "run_times": {"this_property": ["r²SCAN single point with electric field gradients (12 atoms, 512 k-points): 22 s on 16 vCPUs (Intel Xeon).", "r²SCAN single point with electric field gradients (12 atoms, 250 k-points): 40 s on 4 vCPUs (Intel Xeon).", "r²SCAN single point (12 atoms, 250 k-points): 56 s on 4 vCPUs (Intel Xeon).", "Together these used 12 vCPU-minutes."]}}